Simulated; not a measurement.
{"formula": "K14Cd9Tl21", "space_group": "P-62m", "property": "Bader charges", "method": {"name": "r²SCAN, with Bader's analysis of the density", "program": "our DFT code", "known_error": "In our tests on over 100 crystals, our DFT code's and VASP's mean charges of an element differed by 0.01 e in the median, and by about 0.3 e at most, in perchlorates, where our DFT code's match a calculation with all the electrons."}, "notes": ["Sites are numbered by element in the order of the structure's list, and are given only where an element's atoms differ by 0.05 e or more.", "A Bader charge is not an oxidation state: in a salt it's usually smaller, and in an alloy it also counts how the atoms share the space.", "Our own script averages the atoms' charges, and gives any maximum of the density on a bond between two like atoms of a non-metal or metalloid to those atoms.", "Electrons between the atoms, as in an electride, count as an atom's unless the density has a maximum there.", "The values leave out spin–orbit coupling."], "values": {"mean_charges_e": {"K": 0.74, "Cd": -0.1, "Tl": -0.45}, "charges_of_unlike_sites_e": {"Cd1": -0.2, "Cd2": -0.05, "Tl1": -0.57, "Tl2": -0.44, "Tl3": -0.41, "Tl4": -0.47, "Tl5": -0.42}, "mean_basin_volumes_Å3": {"K": 26.0, "Cd": 26.2, "Tl": 43.0}}, "structure": {"cell": {"a": 9.992, "c": 17.378}, "sites": [["K", "2c", "1/3", "2/3", 0], ["K", "6i", 0.2521, 0, 0.3226], ["K", "6i", 0.6122, 0, 0.1856], ["Cd", "3g", 0.8353, 0, 0.5], ["Cd", "6k", 0.172, 0.4736, 0.5], ["Tl", "2e", 0, 0, 0.1518], ["Tl", "3f", 0.7768, 0, 0], ["Tl", "4h", "1/3", "2/3", 0.337], ["Tl", "6i", 0.2929, 0, 0.0936], ["Tl", "6i", 0.6024, 0, 0.3917]], "relaxed_in": "r²SCAN", "starting_structure": "a calculated one from the Materials Project"}, "ground_state": {"method": "r²SCAN", "program": "our DFT code", "energy_above_hull_meV_per_atom": 0, "magnetic_order": "none"}, "notes_on_the_results": {"notes": ["The remaining notes are on the crystal's structure and ground state.", "Spin–orbit coupling takes the ground state's density of states at the Fermi level from 0.17 to 0.32 per eV per atom."]}, "run_times": {"this_property": ["Our DFT code, r²SCAN single point with Bader charges (44 atoms, 75 k-points): 56 s on 16 vCPUs (AMD EPYC)."]}}